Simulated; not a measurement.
{"formula": "TbCu4In", "space_group": "F-43m", "property": "surface energy and work function", "of": {"face": "(1 1 1)", "terminations": ["In, with Cu at 0.51 Å beneath it as cut", "3 Cu, with Tb at 1.56 Å beneath it as cut"]}, "method": {"name": "r²SCAN on a slab", "program": "our DFT code", "known_error": "In our r²SCAN tests, work functions were 0.2 eV too low on average and up to 0.7 (37 faces of 16 crystals), and five elements' mean surface energies within 21% of measurement; compounds' are untested."}, "notes": ["The surface stress is rough: in our test on one face of a metal, it went from 0.8 to 1.9 N/m with the mesh and the thickness.", "The cut breaks 26.9 Cu–In (2.98 Å), 13.4 Cu–Cu (2.53 Å), 13.4 Tb–Cu (2.98 Å) and 4.5 Tb–In (3.11 Å) bonds per nm², for the two new faces together.", "The slab's two sides differ, so its energy and stress are their means, and any pair of numbers is in the order of the terminations.", "The slab is bare and stoichiometric. A learned potential (PET-OMat) chose its cut and starting positions, from which r²SCAN relaxed it, with its middle held. A reconstruction may have been missed, and no other thickness was tried.", "The remaining notes are on the crystal's structure and ground state.", "Tb is calculated as trivalent, with its 4f electrons held in the core, so their moment and levels are left out. Its PAW file is pslibrary's, regenerated with an added f projector that was set by agreement with VASP."], "structure": {"cell": {"a": 7.178}, "sites": [["Tb", "4a", 0, 0, 0], ["Cu", "16e", 0.6245, 0.6245, 0.6245], ["In", "4c", 0.25, 0.25, 0.25]], "relaxed_in": "r²SCAN", "starting_structure": "a calculated one from the Materials Project", "slab": {"atoms": 24, "thickness_A": 16.6, "surface_cell": {"a": 5.08, "b": 5.08, "gamma": 120.0}}}, "values": {"mean_surface_energy_J_per_m2": 1.62, "work_function_eV": [4.64, 4.91], "mean_tensile_surface_stress_averaged_over_directions_N_per_m": 1.2, "outer_atoms_move_out_from_slab_middle_A": [{"In": -0.04}, {"Cu": -0.07}]}, "ground_state": {"method": "r²SCAN", "program": "our DFT code", "energy_above_hull_meV_per_atom": 0, "magnetic_order_without_4f_moments": "none"}, "notes_on_the_results": {"notes": ["Another cut of this face gives 1.6 J/m², as the mean of its two sides."]}, "run_times": {"this_property": ["The learned potential PET-OMat, first guess at the structure, which DFT may not use (6 atoms): 9 s on 4 vCPUs (AMD EPYC).", "The learned potential PET-OMat, screening and relaxations of candidate slabs, 4 runs (at most 112 atoms): from 45 s (1 face) to 2.5 min (7 faces) on 16 vCPUs (AMD EPYC), summing to 4.9 min.", "Our DFT code, r²SCAN relaxation in a fixed cell, 6 runs (cell with vacuum): from 25 s (24 atoms, 64 k-points, 4 steps) to 74 s (30 atoms, 48 k-points, 5 steps) on 16 vCPUs (AMD EPYC), summing to 5.2 min.", "Our DFT code, r²SCAN single point, 7 runs: from 32 s (24 atoms, 121 k-points, cell with vacuum) to 85 s (30 atoms, 88 k-points, cell with vacuum) on 16 vCPUs (AMD EPYC), summing to 6.5 min.", "Our DFT code, r²SCAN single point, 3 runs (6 atoms): from 65 s (1,936 k-points) to 2.2 min (2,288 k-points) on 4 vCPUs (AMD EPYC), summing to 4.5 min.", "Together these used 4.7 vCPU-hours.", "These runs were for 6 cuts of its faces together."]}}